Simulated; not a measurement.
{"formula": "Al5C3N", "space_group": "P6_3/mmc", "property": "point defect", "of": {"defect": "Ni on Al's site", "site": ["Al", "4f", "1/3", "2/3", 0.0479]}, "method": {"name": "r²SCAN supercell at one k-point, searched from several starting structures in PBEsol, corrected for its size, and set against HSE06's band edges", "program": "VASP 6.6.1, with our DFT code for the band edges and the permittivity, and pydefect 0.10.1 for the correction", "known_error": "Twenty-nine levels of Ti to Cu, nearly all in tetrahedral semiconductors, were 0.2 eV from measured ones on average, but both in gaps of over 3.5 eV were 0.8 too high; formation energies were 0.5 eV off for Schottky and Frenkel pairs, nearly all in halides, and a like calculation of neutral oxygen vacancies was 0.8 eV off."}, "notes": ["Aligned by the mean electrostatic potential, HSE06's valence-band top lies 0.53 eV below r²SCAN's, and its conduction-band bottom 0.05 eV below r²SCAN's, whose gap is 1.84 eV with the supercell's settings. Unless it is said below, a deep level stays put while those edges move, so its depth changes by that edge's shift.", "N₂ is taken as no richer than at 1000 K and 1 bar, and all else is at 0 K.", "The remaining notes are on the crystal's structure and ground state.", "A measured crystal that otherwise matches it is reported with a distortion to a lower symmetry, which the calculated one lacks.", "The gap in r²SCAN is typically 20 to 30% too narrow, by our tests."], "caution": "Some of these results are doubtful; see the notes after them.", "structure": {"cell": {"a": 3.328, "c": 20.806}, "sites": [["Al", "2c", "1/3", "2/3", 0.25], ["Al", "4e", 0, 0, 0.1541], ["Al", "4f", "1/3", "2/3", 0.0479], ["C", "2a", 0, 0, 0], ["C", "4f", "1/3", "2/3", 0.14], ["N", "2b", 0, 0, 0.25]], "relaxed_in": "r²SCAN", "starting_structure": "a measured one from the Crystallography Open Database"}, "values": {"host_band_gap_eV": 2.32, "stable_charges": [1, 0, -1, -2, -3], "transition_levels": [{"charges": "+1/0", "above_valence_band_eV": 0.42, "below_conduction_band_eV": 1.9}, {"charges": "0/-1", "above_valence_band_eV": 0.8, "below_conduction_band_eV": 1.52}, {"charges": "-1/-2", "above_valence_band_eV": 1.54, "below_conduction_band_eV": 0.77}, {"charges": "-2/-3", "above_valence_band_eV": 2.15, "below_conduction_band_eV": 0.17}], "formation_energy_with_fermi_level_at_valence_band_top_eV": {"+1": 3.05, "0": 3.46, "-1": 4.26, "-2": 5.81, "-3": 7.96}, "formation_energy_with_fermi_level_in_mid_gap_eV": 3.11, "growth_for_these_energies": {"favours_the_defect": "most", "chemical_potentials_from_elements_at_0_K_eV": {"Ni": -1.02, "Al": -0.39}, "in_equilibrium_with": ["the phases into which the crystal would decompose, in its place", "elemental C", "solid AlN from the Materials Project", "solid Ni₂Al₃ from the Materials Project"]}, "unpaired_electrons": {"+1": 2, "0": 3, "-1": 2, "-2": 1, "-3": 0}, "capture_of_a_carrier": {"charge_before": 0, "captures": "electron", "zero_phonon_line_eV": 1.52, "relaxation_energy_eV": 0.83, "mean_phonon_energy_meV": 58, "huang_rhys_factor": 14.3, "classical_barrier_to_nonradiative_capture_eV": 0.14, "emission_peak_if_radiative_eV": 0.69, "emission_width_at_300_K_eV": 0.57}}, "ground_state": {"method": "r²SCAN", "program": "our DFT code", "energy_above_hull_meV_per_atom": 47, "magnetic_order": "none"}, "notes_on_the_results": {"notes": ["Charges from +1 to −3 were calculated, in a supercell of 126 atoms whose images lie 8.8 Å apart. There, at one mean-value k-point, away from Γ, VASP relaxed 25 defect structures with PBEsol, and then, with r²SCAN, the best at each charge that the defect held. A relaxation stops, often at its first step in the second functional, once it is predicted to gain under 4 meV more in the first or 8 meV in the second, and that gain is counted. One that runs out of steps may have up to 50 meV left. The size correction (after Kumagai and Oba) uses a static permittivity of 14 to 25 by axis. Of three sites it is on the one that is lowest at a charge of −1, by 1.01 and 1.12 eV in PBEsol. Its other charges were started only there, and on another site its levels may differ.", "At a charge of −1, with two unpaired electrons and 75% of the atoms' spin on one Ni, it has 4 C at 1.90 to 2.34 Å, where Al had 4 C at 1.92 to 2.16 Å. At a charge of −2, with one unpaired electron and 85% of the atoms' spin on one Ni, it has 3 C at 1.99 to 2.20 Å, where Al had 4 C at 1.92 to 2.16 Å (of which 1 C is now 2.62 Å away), and lies 0.3 Å off the site. At a charge of 0, with three unpaired electrons and 60% of the atoms' spin on one Ni, it has 4 C at 1.86 to 2.20 Å, where Al had 4 C at 1.92 to 2.16 Å. At a charge of +1, with two unpaired electrons and 61% of the atoms' spin on one Ni, it has 4 C at 1.83 to 2.15 Å, where Al had 4 C at 1.92 to 2.16 Å. At a charge of −3, it has 4 C at 2.22 to 2.26 Å and 3 Al at 2.40 Å, where Al had 4 C at 1.92 to 2.16 Å, and lies 0.3 Å off the site.", "These energies put the crystal 47 meV per atom above its competing phases of other formulas, so it is taken as level with them, which narrows the chemical potentials' range or fixes them.", "At a charge of 0 the defect can capture an electron from the conduction-band bottom, which frees 1.52 eV. The atoms then move, by 2.2 amu^½ Å in mass-weighted distance, and give 0.83 eV to phonons, so the emission peaks at 0.69 eV. Of that relaxation, 0.11 eV is the correction for the cell's size, mostly for the ions' polarisation beyond it. The motion and its forces are only those within the cell. By the forces that set off that motion, the phonons' mean energy is 58 meV, and so the Huang–Rhys factor is 14. That makes the band 0.52 eV wide at half its height in the cold, and 0.57 eV at 300 K. The two states' parabolas cross 0.14 eV up, which is the classical barrier to capture without light. Any error in HSE06's gap passes into these energies. Stiff modes rule the phonons' mean energy, so the Huang–Rhys factor is a lower bound. This isn't the light of a transition within Ni's own d or f shells, which wasn't calculated. In our tests in GaN, this method's emission peaks were 0.15 to 0.9 eV too low.", "Where Ni has a partly filled d or f shell, its levels are less sure, since r²SCAN misplaces such a shell. That near the conduction-band bottom, and at so high a charge, (−2/−3) may not lie in the gap at all, given the error of the correction for the cell's size.", "The level (+1/0) lies inside r²SCAN's own valence band, and would leave the gap if it moved with that edge to HSE06's. Only the nearest neighbours are listed, so longer bonds may be left out.", "The remaining notes are on the crystal's structure and ground state.", "The crystal's relaxation began in space group P6_3mc with 18 atoms in the primitive cell, and ended within 0.03 Å of the higher symmetry of space group P6_3/mmc."]}, "run_times": {"this_property": ["Our DFT code, r²SCAN single point (18 atoms, 98 k-points): 6 s on 4 vCPUs (AMD EPYC).", "Our DFT code, HSE06 single point with band energies (18 atoms, 98 k-points, bands at 1 k-point): 44 s on 16 vCPUs (AMD EPYC).", "Our DFT code, r²SCAN single point with band energies (18 atoms, 162 k-points, bands at 4 k-points): 10 s on 4 vCPUs (AMD EPYC).", "Our DFT code, r²SCAN DFPT Γ-point phonons, permittivity and Born charges with their ground state (18 atoms, 128 k-points, further k-points of its own for the field's response): 25 s on 16 vCPUs (AMD EPYC).", "pydefect, finite-size charge corrections, 26 runs: 2 to 4 s each on 4 vCPUs, summing to 68 s.", "Its runs, timed or not, include those on the perfect crystal, and any on an element, but not those behind its hull of competing phases."]}}